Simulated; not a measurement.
{"formula": "C10H28Cl4N4O4", "space_group": "P-1", "property": "refractive index and optical absorption", "method": {"name": "r²SCAN+rVV10 by independent particles, moved to HSE06's gap, without excitons, local fields, phonons or spin–orbit coupling", "program": "dft", "known_error": "In our tests on three crystals of molecules or rare-gas atoms the refractive index was 6 to 9% too high, partly because their relaxed cells are denser than the measured ones."}, "notes": ["The onsets rest on HSE06's gap, which is too narrow in such crystals, and leave out excitons, which lower a real edge and so take back much of that error, or reverse it. In our two tests, that gap lay 0.3 and 0.4 eV above the measured edge of absorption.", "Coordinates of k are in the reciprocal axes of the conventional cell.", "The remaining notes are on the crystal's structure and ground state.", "In a crystal of molecules, the gap in r²SCAN+rVV10 was typically 35 to 45% narrower than by G₀W₀ in our tests."], "values": {"refractive_index_at_long_wavelengths": 1.6, "electronic_permittivity": 2.57, "refractive_index_at_589_nm": 1.62, "refractive_index_at_589_nm_by_polarisation": {"nearly perpendicular to the ab plane": 1.6, "at 4° from a": 1.62, "at 4° from b": 1.63}, "birefringence_at_long_wavelengths": 0.025, "birefringence_at_589_nm": 0.026, "abbe_number": 62, "onset_of_direct_absorption_at_1_per_μm_eV": 7.16, "onset_above_band_gap_eV": 0.15, "onset_of_direct_absorption_at_10_per_μm_eV": 7.39, "direct_absorption_at_589_nm_per_μm": 0, "efficiency_of_an_ideal_solar_cell_0.5_μm_thick_by_direct_absorption_percent": 0.0}, "structure": {"cell": {"a": 7.645, "b": 8.307, "c": 8.623, "alpha": 67.17, "beta": 68.03, "gamma": 88.73}, "sites": [["C", "2i", 0.1149, 0.1019, 0.109], ["C", "2i", 0.1272, 0.309, 0.257], ["C", "2i", 0.1426, 0.291, 0.0841], ["C", "2i", 0.3769, 0.804, 0.4417], ["C", "2i", 0.3852, 0.7636, 0.283], ["H", "2i", 0.0217, 0.9702, 0.7804], ["H", "2i", 0.038, 0.3574, 0.0327], ["H", "2i", 0.1018, 0.7843, 0.3], ["H", "2i", 0.125, 0.0957, 0.9815], ["H", "2i", 0.1367, 0.4475, 0.2363], ["H", "2i", 0.1853, 0.5753, 0.6355], ["H", "2i", 0.2283, 0.725, 0.7191], ["H", "2i", 0.2385, 0.2513, 0.3017], ["H", "2i", 0.2683, 0.8154, 0.0891], ["H", "2i", 0.2828, 0.3589, 0.9783], ["H", "2i", 0.3624, 0.6216, 0.3212], ["H", "2i", 0.3831, 0.9448, 0.4092], ["H", "2i", 0.4757, 0.1793, 0.8286], ["H", "2i", 0.4995, 0.7583, 0.4736], ["O", "2i", 0.046, 0.7888, 0.5866], ["O", "2i", 0.2681, 0.023, 0.1571], ["N", "2i", 0.2067, 0.7106, 0.6106], ["N", "2i", 0.2425, 0.839, 0.208], ["Cl", "2i", 0.1759, 0.339, 0.6331], ["Cl", "2i", 0.3509, 0.7622, 0.8711]], "relaxed_in": "r²SCAN+rVV10", "starting_structure": "a measured one from the Crystallography Open Database"}, "ground_state": {"method": "r²SCAN+rVV10", "program": "dft", "energy_above_hull_meV_per_atom": 315, "magnetic_order": "none"}, "notes_on_the_results": {"notes": ["Every transition is moved up by 1.20 eV, which makes the least direct gap 7.06 eV, as in HSE06. The band gap in HSE06 is 7.01 eV, and without phonons nothing is absorbed between the two.", "The transition across r²SCAN+rVV10's least direct gap, at the zone-boundary point k = (0, 0.5, 0), is forbidden or nearly so: its Kane energy 2|p|²/m is under 0.01 eV. The first transition at that point whose mean Kane energy is 1 eV or more lies 0.82 eV higher.", "Some polarisation reaches 1 per μm at 7.13 eV, and at 7.22 eV all of them do, a spread of 0.09 eV. The first polarisation lies at 52° from b and the last at 5° from a, 68° apart.", "Up to 14 eV, the mean ε₂, smoothed by 0.1 eV, has a peak of 3.4 at 12.0 eV."]}, "run_times": {"this_property": ["HSE06 single point with band energies (50 atoms, 12 k-points, bands at 7 k-points): 22 s on 16 vCPUs (AMD EPYC).", "r²SCAN+rVV10 single point with independent-particle optics (50 atoms, 45 k-points, 193 bands, k·p interpolation between the k-points): 33 s on 16 vCPUs (AMD EPYC).", "r²SCAN+rVV10 single point with independent-particle optics (50 atoms, 45 k-points, 1 k-point for the optics, 85 empty bands): 21 s on 16 vCPUs (AMD EPYC).", "Together these used 20 vCPU-minutes."]}}